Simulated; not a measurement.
{"formula": "RaLuF5", "space_group": "C2/c", "property": "refractive index and optical absorption", "method": {"name": "r²SCAN by independent particles, moved to HSE06's gap, without excitons, local fields, phonons or spin–orbit coupling", "program": "dft", "known_error": "In our tests on 54 crystals with direct gaps over 1.2 eV, it missed the refractive index measured below the gap by 3% on average, while Abbe numbers were about a quarter too high, and absorption near the edge was often only half the measured."}, "notes": ["r²SCAN puts lutetium's filled 4f level too high, so it may form the valence top here or mix into it, where a real crystal's doesn't.", "The onsets rest on HSE06's gap, which is too narrow in such halides, and leave out excitons, which lower a real edge and so take back part of that error. In our tests on five, that gap lay from 1.5 eV under the measured edge of absorption to 0.3 above it.", "The remaining notes are on the crystal's structure and ground state.", "Nearly all the compounds of Ra from which the hull is built are copies of like elements' compounds, so a missing competing phase is likelier than usual.", "r²SCAN puts Lu's filled 4f levels above fluorine's 2p band, so a fluoride's gap can be too narrow in r²SCAN. In our tests two Lu fluorides' gaps lay 1.2 to 1.3 eV under those with Y in place of Lu, against 0.2 to 0.3 in HSE06.", "The gap of a halide in r²SCAN is typically 25 to 35% too narrow, by our tests.", "With spin–orbit coupling a gap in r²SCAN is usually too narrow, so it needn't be nearer the real one than the gap without."], "caution": "Some of these results are doubtful; see the notes after them.", "values": {"refractive_index_at_long_wavelengths": 1.57, "electronic_permittivity": 2.45, "refractive_index_at_589_nm": 1.57, "refractive_index_at_589_nm_by_polarisation": {"at 28° from a": 1.57, "at 30° from c": 1.58, "along b": 1.58}, "birefringence_at_long_wavelengths": 0.013, "birefringence_at_589_nm": 0.013, "abbe_number": 100, "onset_of_direct_absorption_at_1_per_μm_eV": 9.27, "onset_above_band_gap_eV": 0.26, "onset_of_direct_absorption_at_10_per_μm_eV": 10.12, "direct_absorption_at_589_nm_per_μm": 0, "efficiency_of_an_ideal_solar_cell_0.5_μm_thick_by_direct_absorption_percent": 0.0}, "structure": {"cell": {"a": 4.479, "b": 16.232, "c": 5.894, "beta": 92.21}, "sites": [["Ra", "4e", 0, 0.1696, 0.25], ["Lu", "4e", 0, 0.4281, 0.25], ["F", "4e", 0, 0.8861, 0.25], ["F", "8f", 0.0122, 0.3211, 0.0186], ["F", "8f", 0.2234, 0.469, 0.5861]], "relaxed_in": "r²SCAN", "starting_structure": "a guess, made by putting other elements into another crystal's structure, with its cell estimated from like compounds, by learned potentials and a fit to DFT's volumes"}, "ground_state": {"method": "r²SCAN", "program": "dft", "energy_above_hull_meV_per_atom": 13, "magnetic_order": "none"}, "notes_on_the_results": {"notes": ["Every transition is moved up by 1.70 eV, which makes the least direct gap 9.01 eV, as in HSE06. That is also its band gap.", "The transition across r²SCAN's least direct gap, at Γ, is weak: its Kane energy 2|p|²/m is 0.23 eV, as a mean over polarisations. The first transition at that point whose mean Kane energy is 1 eV or more lies 0.18 eV higher.", "The polarisations' onsets lie close together: their spread, from where one reaches 1 per μm to where all do, is 0.07 eV.", "Up to 16 eV, the mean ε₂, smoothed by 0.1 eV, has peaks of 1.1 at 10.6 eV and 3.8 at 13.1 eV.", "Spin–orbit coupling, which is left out, narrows the least direct gap by 0.08 eV, and may move the onsets by as much."]}, "run_times": {"this_property": ["HSE06 single point with band energies (14 atoms, 36 k-points, bands at 5 k-points): 30 s on 16 vCPUs (Intel Xeon).", "r²SCAN single point with independent-particle optics, 2 runs (14 atoms, 80 k-points): 47 s (1 k-point for the optics, 54 empty bands) and 16 min (72 empty bands, k·p interpolation between the k-points) on 4 vCPUs (Intel Xeon).", "Together these used 74 vCPU-minutes."]}}